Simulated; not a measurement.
{"formula": "RbBSe3", "space_group": "P2_1/c", "property": "point defect", "of": {"defect": "I on Se's site", "site": ["Se", "4e", 0.0353, 0.6921, 0.8633]}, "method": {"name": "r²SCAN+rVV10 supercell at one k-point, searched from several starting structures in PBEsol, corrected for its size, and set against HSE06's band edges", "program": "VASP 6.6.1, with our DFT code for the band edges and the permittivity, and pydefect 0.10.1 for the correction", "known_error": "Twenty donors' levels were 0.15 eV from measured ones on average, but the seven deeper than 0.1 eV were 0.4 off and the worst 1.4, and localised holes were up to 0.8 eV too deep; formation energies were 0.5 eV off for Schottky and Frenkel pairs, nearly all in halides, and a like calculation of neutral oxygen vacancies was 0.8 eV off."}, "notes": ["Charges from +1 to −1 were calculated, in a supercell of 60 atoms whose images lie 10.6 Å apart. There, at one mean-value k-point, away from Γ, VASP relaxed 13 defect structures with PBEsol, and then, with r²SCAN+rVV10, the best at each charge that the defect held. A relaxation stops, often at its first step in the second functional, once it is predicted to gain under 4 meV more in the first or 8 meV in the second, and that gain is counted. One that runs out of steps may have up to 50 meV left. The size correction (after Kumagai and Oba) uses a static permittivity of 6.1 to 9.7 by axis. Of three sites it is on the one that is lowest at a charge of +1, by 0.16 and 0.23 eV in PBEsol. Its other charges were started only there, and on another site its levels may differ.", "I₂ is taken as no richer than at 1000 K and 1 bar, and all else is at 0 K.", "The remaining notes are on the crystal's structure and ground state.", "The gap in r²SCAN+rVV10 is typically 20 to 30% too narrow, by our tests."], "caution": "Some of these results are doubtful; see the notes after them.", "values": {"host_band_gap_eV": 2.5, "stable_charges": [1, 0, -1], "transition_levels": [{"charges": "+1/0", "above_valence_band_eV": null, "below_conduction_band_eV": null}, {"charges": "0/-1", "above_valence_band_eV": 1.37, "below_conduction_band_eV": 1.13, "kind": "hole localised at the defect"}], "formation_energy_with_fermi_level_at_valence_band_top_eV": {"+1": 1.03, "0": 1.78, "-1": 3.15}, "formation_energy_with_fermi_level_in_mid_gap_eV": 1.78, "growth_for_these_energies": {"favours_the_defect": "most", "chemical_potentials_from_elements_at_0_K_eV": {"I": -1.06, "Se": -0.18}, "in_equilibrium_with": ["I₂ gas at 1000 K and 1 bar", "solid Rb₄B₉Se₉ from the Materials Project", "solid RbI from the Materials Project"]}, "unpaired_electrons": {"+1": 0, "0": 1, "-1": 0}, "capture_of_a_carrier": {"charge_before": 0, "captures": "electron", "zero_phonon_line_eV": 1.13, "relaxation_energy_eV": 0.67, "mean_phonon_energy_meV": 29, "huang_rhys_factor": 23.5, "classical_barrier_to_nonradiative_capture_eV": 0.08, "emission_peak_if_radiative_eV": null, "emission_width_at_300_K_eV": null}}, "structure": {"cell": {"a": 7.211, "b": 12.312, "c": 6.169, "beta": 105.11}, "sites": [["Rb", "4e", 0.2437, 0.0764, 0.2948], ["B", "4e", 0.1982, 0.7294, 0.1789], ["Se", "4e", 0.0353, 0.6921, 0.8633], ["Se", "4e", 0.2969, 0.5872, 0.3384], ["Se", "4e", 0.4427, 0.6805, 0.6767]], "relaxed_in": "r²SCAN+rVV10", "starting_structure": "a measured one from the Crystallography Open Database"}, "ground_state": {"method": "r²SCAN+rVV10", "program": "our DFT code", "energy_above_hull_meV_per_atom": 0, "magnetic_order": "none"}, "notes_on_the_results": {"notes": ["Aligned by the mean electrostatic potential, HSE06's valence-band top lies 0.33 eV below r²SCAN+rVV10's, and its conduction-band bottom 0.34 eV above r²SCAN+rVV10's, whose gap is 1.82 eV with the supercell's settings. Unless it is said below, a deep level stays put while those edges move, so its depth changes by that edge's shift.", "The level (+1/0) isn't settled, since if the localised hole comes out too deep, it comes out too near the valence band. The crossing (+1/−1) doesn't depend on that, and lies 1.06 eV above the valence-band top. At the level (0/−1) the hole is localised on a pair of Se that were 3.41 Å apart. Its energy is taken from the orbital that it empties, in the distorted cell with that orbital filled, since r²SCAN would spread it out, and moves with the valence-band top from r²SCAN to HSE06.", "At a charge of +1, it has 1 B at 2.30 Å, where Se had 2 B at 2.05 to 2.07 Å (of which 1 B is now 3.20 Å away), and lies 0.4 Å off the site, and one B atom has moved 0.8 Å away from the defect's site. At a charge of −1, it has 1 B at 2.34 Å, where Se had 2 B at 2.05 to 2.07 Å (of which 1 B is now 3.47 Å away), and lies 0.5 Å off the site, and one Se atom has moved 1.1 Å off its site. At a charge of 0 the defect has the localised hole. It is shared by two Se, which close from 3.41 to 2.96 Å and hold 39% and 37% of its orbital. Another bond of 2.57 Å, between two Se, lengthens by 0.36 Å.", "At a charge of 0 the defect can capture an electron from the conduction-band bottom, which frees 1.13 eV. The atoms then move, by 7.5 amu^½ Å in mass-weighted distance, and give 0.67 eV to phonons, so the emission peaks at 0.46 eV. Of that relaxation, 0.12 eV is the correction for the cell's size, mostly for the ions' polarisation beyond it. The motion and its forces are only those within the cell. By the forces that set off that motion, the phonons' mean energy is 29 meV, and so the Huang–Rhys factor is 23. That makes the band 0.33 eV wide at half its height in the cold, and 0.46 eV at 300 K. The two states' parabolas cross 0.08 eV up, which is the classical barrier to capture without light. Any error in HSE06's gap passes into these energies. Stiff modes rule the phonons' mean energy, so the Huang–Rhys factor is a lower bound. By these energies so much of what the capture frees goes to phonons that it would hardly give light, so its peak and width are only for information. The electron is taken from its band's edge, though by this method it first traps itself in this crystal, by 0.83 eV, which would lower the zero-phonon line by as much. In our tests in GaN, this method's emission peaks were 0.15 to 0.9 eV too low.", "These numbers aren't settled, and are only for information. Counted from the valence-band top, the runs put the level (+1/0) at 0.76 eV.", "Only the nearest neighbours are listed, so longer bonds may be left out. HSE06 often makes so wide a gap too narrow, by a few tenths of an eV or, in the widest, by over 2 eV, so levels may lie further from one edge or both than is given, and one just inside the true gap may be missed. The edges' error also passes into the formation energies of charged states, and of those with a shallow or localised carrier."]}, "run_times": {"this_property": ["Our DFT code, r²SCAN single point (20 atoms, 18 k-points): 28 s on 4 vCPUs (AMD EPYC).", "Our DFT code, r²SCAN single point (20 atoms, 90 k-points): 13 s on 16 vCPUs (AMD EPYC).", "Our DFT code, r²SCAN single point with band energies, 3 runs (20 atoms, 18 k-points): from 12 s (bands at 24 k-points) to 17 s (bands at 60 k-points) on 16 vCPUs (AMD EPYC), summing to 42 s.", "Our DFT code, r²SCAN single point with band energies (20 atoms, 18 k-points, bands at 12 k-points): 42 s on 4 vCPUs (AMD EPYC).", "Our DFT code, HSE06 single point with band energies (20 atoms, 18 k-points, bands at 4 k-points): 1.8 min on 32 vCPUs (AMD EPYC).", "Our DFT code, r²SCAN single point with band energies (20 atoms, 40 k-points, bands at 4 k-points): 18 s on 4 vCPUs (AMD EPYC).", "Our DFT code, r²SCAN DFPT Γ-point phonons, permittivity and Born charges with their ground state (20 atoms, 40 k-points, further k-points of its own for the field's response): 3.2 min on 16 vCPUs (Intel Xeon).", "pydefect, finite-size charge corrections, 29 runs: 2 to 4 s each on 4 vCPUs (AMD EPYC), summing to 82 s.", "Its runs, timed or not, include those on the perfect crystal, and any on an element, but not those behind its hull of competing phases."]}}